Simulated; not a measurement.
{"series": "The Rh–V system: Hall coefficients", "what_changes": "the structure, and the share of V where the formulas differ", "about": "These values are gathered from the members' own records, and the series may have further members that aren't given here. A pair of members is compared in the methods that have both. The methods disagree on it if two put it in opposite orders, each by more than any stated margin, and it's otherwise too close to tell if one is within that margin. Signs are counted likewise. A percentage is null where the mean size is within the margin. Agreement between methods doesn't show that they're right.", "quantities": [{"quantity": "the mean weak-field Hall coefficient at 295 K, for equal mean free paths, in 1e-10 m³/C", "methods_and_checks": ["Plane-wave PAW DFT, on perfect crystals at zero pressure, some of which may really be disordered, or stable only at another pressure or temperature. The main method is r²SCAN. Every method takes the main one's 0 K lattice. The transport is semiclassical, and the scattering isn't calculated: all states are assumed to have equal paths. The mean is a third of the Hall tensor's trace, and is negative for electrons. Our Hall coefficients missed their lab check, which was fixed beforehand for equal paths. In 15 nonmagnetic compounds at room temperature, two of them silicides and none an aluminide, the main method's differed from the measured ones by a median 59%, with one sign wrong, and 5 of 14 elements' signs were wrong too. For equal times the compounds' differed by 57%, with no sign wrong. With the phonons' own scattering they differed by 39%, with no sign wrong, in the 14 that gave a value. Most of the measurements are of films or were read off figures, and three doubtful ones were left out. Other studies of three of our worst misses, which we looked for only afterwards, differ from those used by up to tenfold and lie nearer to ours, so these figures may overstate our errors up to twofold."], "members": [{"member": "VRh3 (Pm-3m)", "note": "In HSE06 the program warned of a possible lower state, with a gap or unpaired spins, though true metals can get that warning too. None was searched for. In r²SCAN its bands' parts of the mean Hall coefficient for equal paths nearly cancel, so unequal scattering could change even its sign.", "r²SCAN": 0.68, "PBEsol": 0.846, "LAK": 0.667, "HSE06": 0.693, "r²SCAN with spin–orbit coupling": 0.692}, {"member": "VRh (P4/mmm)", "note": "In HSE06 the program warned of a possible lower state, with a gap or unpaired spins, though true metals can get that warning too. None was searched for. Its lattice has imaginary harmonic phonons at 295 K in r²SCAN, PBEsol and RPBE, of up to 16i meV. Whether the real crystal keeps this structure wasn't calculated. In r²SCAN, PBEsol and RPBE the program warned that its phonons hadn't converged with their meshes.", "r²SCAN": 0.741, "PBEsol": 0.726, "LAK": 0.783, "HSE06": 0.79, "r²SCAN with spin–orbit coupling": 0.743}], "agreement": {"margin": 0.05, "all methods": {"on_each_member's_sign": {"agree": 2, "disagree": 0}, "on_each_pair's_order": {"agree": 0, "disagree": 1}}, "PBEsol against r²SCAN": {"on_each_member's_sign": {"agree": 2, "disagree": 0}, "on_each_pair's_order": {"agree": 0, "disagree": 1}, "mean_difference": 0.0755, "mean_absolute_difference_as_percent_of_the_mean_size": 12.7, "mean_absolute_difference_in_changes_between_members_as_percent_of_their_mean_size": 296.7}, "LAK against r²SCAN": {"on_each_member's_sign": {"agree": 2, "disagree": 0}, "on_each_pair's_order": {"agree": 1, "disagree": 0}, "mean_difference": 0.0145, "mean_absolute_difference_as_percent_of_the_mean_size": 3.9, "mean_absolute_difference_in_changes_between_members_as_percent_of_their_mean_size": 90.2}, "HSE06 against r²SCAN": {"on_each_member's_sign": {"agree": 2, "disagree": 0}, "on_each_pair's_order": {"agree": 1, "disagree": 0}, "mean_difference": 0.031, "mean_absolute_difference_as_percent_of_the_mean_size": 4.4, "mean_absolute_difference_in_changes_between_members_as_percent_of_their_mean_size": 59.0}, "r²SCAN with spin–orbit coupling against r²SCAN": {"on_each_member's_sign": {"agree": 2, "disagree": 0}, "on_each_pair's_order": {"agree": 1, "disagree": 0}, "mean_difference": 0.007, "mean_absolute_difference_as_percent_of_the_mean_size": 1.0, "mean_absolute_difference_in_changes_between_members_as_percent_of_their_mean_size": 16.4}}}, {"quantity": "the mean weak-field Hall coefficient at 295 K, for equal relaxation times, in 1e-10 m³/C", "methods_and_checks": ["Plane-wave PAW DFT, on perfect crystals at zero pressure, some of which may really be disordered, or stable only at another pressure or temperature. The main method is r²SCAN. Every method takes the main one's 0 K lattice. The transport is semiclassical, and the scattering isn't calculated: all states are assumed to have equal times. The mean is a third of the Hall tensor's trace, and is negative for electrons. Our Hall coefficients missed their lab check, which was fixed beforehand for equal paths. In 15 nonmagnetic compounds at room temperature, two of them silicides and none an aluminide, the main method's differed from the measured ones by a median 59%, with one sign wrong, and 5 of 14 elements' signs were wrong too. For equal times the compounds' differed by 57%, with no sign wrong. With the phonons' own scattering they differed by 39%, with no sign wrong, in the 14 that gave a value. Most of the measurements are of films or were read off figures, and three doubtful ones were left out. Other studies of three of our worst misses, which we looked for only afterwards, differ from those used by up to tenfold and lie nearer to ours, so these figures may overstate our errors up to twofold."], "members": [{"member": "VRh3 (Pm-3m)", "note": "In HSE06 the program warned of a possible lower state, with a gap or unpaired spins, though true metals can get that warning too. None was searched for. In r²SCAN its bands' parts of the mean Hall coefficient for equal paths nearly cancel, so unequal scattering could change even its sign.", "r²SCAN": 3.08, "PBEsol": 2.98, "LAK": 3.17, "HSE06": 3.37, "r²SCAN with spin–orbit coupling": 3.07}, {"member": "VRh (P4/mmm)", "note": "In HSE06 the program warned of a possible lower state, with a gap or unpaired spins, though true metals can get that warning too. None was searched for. Its lattice has imaginary harmonic phonons at 295 K in r²SCAN, PBEsol and RPBE, of up to 16i meV. Whether the real crystal keeps this structure wasn't calculated. In r²SCAN, PBEsol and RPBE the program warned that its phonons hadn't converged with their meshes.", "r²SCAN": 1.39, "PBEsol": 1.38, "LAK": 1.37, "HSE06": 1.31, "r²SCAN with spin–orbit coupling": 1.38}], "agreement": {"margin": 0.05, "all methods": {"on_each_member's_sign": {"agree": 2, "disagree": 0}, "on_each_pair's_order": {"agree": 1, "disagree": 0}}, "PBEsol against r²SCAN": {"on_each_member's_sign": {"agree": 2, "disagree": 0}, "on_each_pair's_order": {"agree": 1, "disagree": 0}, "mean_difference": -0.055, "mean_absolute_difference_as_percent_of_the_mean_size": 2.5, "mean_absolute_difference_in_changes_between_members_as_percent_of_their_mean_size": 5.3}, "LAK against r²SCAN": {"on_each_member's_sign": {"agree": 2, "disagree": 0}, "on_each_pair's_order": {"agree": 1, "disagree": 0}, "mean_difference": 0.035, "mean_absolute_difference_as_percent_of_the_mean_size": 2.5, "mean_absolute_difference_in_changes_between_members_as_percent_of_their_mean_size": 6.5}, "HSE06 against r²SCAN": {"on_each_member's_sign": {"agree": 2, "disagree": 0}, "on_each_pair's_order": {"agree": 1, "disagree": 0}, "mean_difference": 0.105, "mean_absolute_difference_as_percent_of_the_mean_size": 8.3, "mean_absolute_difference_in_changes_between_members_as_percent_of_their_mean_size": 21.9}, "r²SCAN with spin–orbit coupling against r²SCAN": {"on_each_member's_sign": {"agree": 2, "disagree": 0}, "on_each_pair's_order": {"agree": 1, "disagree": 0}, "mean_difference": -0.01, "mean_absolute_difference_as_percent_of_the_mean_size": 0.4, "mean_absolute_difference_in_changes_between_members_as_percent_of_their_mean_size": 0.0}}}, {"quantity": "the transverse magnetoresistance at 295 K, in 10 T and for a path of 10 nm, in %", "methods_and_checks": ["Plane-wave PAW DFT, on perfect crystals at zero pressure, some of which may really be disordered, or stable only at another pressure or temperature. The main method is r²SCAN. Every method takes the main one's 0 K lattice. The transport is semiclassical, and the scattering isn't calculated: all states are assumed to have equal paths. It's a mean over three axes at right angles, and has no lab check."], "members": [{"member": "VRh3 (Pm-3m)", "note": "In HSE06 the program warned of a possible lower state, with a gap or unpaired spins, though true metals can get that warning too. None was searched for.", "r²SCAN": 0.45, "PBEsol": 0.49, "LAK": 0.41, "HSE06": 0.44, "r²SCAN with spin–orbit coupling": 0.44}, {"member": "VRh (P4/mmm)", "note": "In HSE06 the program warned of a possible lower state, with a gap or unpaired spins, though true metals can get that warning too. None was searched for. Its lattice has imaginary harmonic phonons at 295 K in r²SCAN, PBEsol and RPBE, of up to 16i meV. Whether the real crystal keeps this structure wasn't calculated. In r²SCAN, PBEsol and RPBE the program warned that its phonons hadn't converged with their meshes.", "r²SCAN": 0.39, "PBEsol": 0.44, "LAK": 0.35, "HSE06": 0.31, "r²SCAN with spin–orbit coupling": 0.35}], "agreement": {"margin": 0.01, "all methods": {"on_each_member's_sign": {"agree": 2, "disagree": 0}, "on_each_pair's_order": {"agree": 1, "disagree": 0}}, "PBEsol against r²SCAN": {"on_each_member's_sign": {"agree": 2, "disagree": 0}, "on_each_pair's_order": {"agree": 1, "disagree": 0}, "mean_difference": 0.045, "mean_absolute_difference_as_percent_of_the_mean_size": 10.7, "mean_absolute_difference_in_changes_between_members_as_percent_of_their_mean_size": 16.7}, "LAK against r²SCAN": {"on_each_member's_sign": {"agree": 2, "disagree": 0}, "on_each_pair's_order": {"agree": 1, "disagree": 0}, "mean_difference": -0.04, "mean_absolute_difference_as_percent_of_the_mean_size": 9.5, "mean_absolute_difference_in_changes_between_members_as_percent_of_their_mean_size": 0.0}, "HSE06 against r²SCAN": {"on_each_member's_sign": {"agree": 2, "disagree": 0}, "on_each_pair's_order": {"agree": 1, "disagree": 0}, "mean_difference": -0.045, "mean_absolute_difference_as_percent_of_the_mean_size": 10.7, "mean_absolute_difference_in_changes_between_members_as_percent_of_their_mean_size": 116.7}, "r²SCAN with spin–orbit coupling against r²SCAN": {"on_each_member's_sign": {"agree": 2, "disagree": 0}, "on_each_pair's_order": {"agree": 1, "disagree": 0}, "mean_difference": -0.025, "mean_absolute_difference_as_percent_of_the_mean_size": 6.0, "mean_absolute_difference_in_changes_between_members_as_percent_of_their_mean_size": 50.0}}}]}